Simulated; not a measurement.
{"formula": "TiCl3", "space_group": "P3_1", "property": "a calculation that gave no result", "of": {"calculation": "magnetocrystalline anisotropy", "settings": {"functional": "r2SCAN", "self-consistent": false}}, "method": {"name": "magnetocrystalline anisotropy, for the crystal as relaxed in r²SCAN+U+rVV10 (U = 1.4 eV on Ti)", "program": "dft"}, "notes": ["The remaining notes are on the crystal's structure and ground state.", "In our tests on five chlorides and bromides, the gap in r²SCAN with a U was up to 1.5 eV too narrow.", "r²SCAN+U+rVV10 can choose the wrong magnetic order, or give one to a crystal that really has none.", "A U can give moments to a compound with one d electron that really has none, as it does the metal SrVO₃, and VO₂, whose ions really pair.", "With a U, an order of the d orbitals can distort a crystal far more than it really does."], "caution": "The crystal's structure or ground state is in some doubt; see the notes after the results.", "structure": {"cell": {"a": 6.186, "c": 17.549}, "sites": [["Ti", "3a", 0.0941, 0.2122, 0], ["Ti", "3a", 0.1116, 0.5573, 0.3335], ["Cl", "3a", 0.0901, 0.2111, 0.2553], ["Cl", "3a", 0.1, 0.8698, 0.4137], ["Cl", "3a", 0.1206, 0.5402, 0.0782], ["Cl", "3a", 0.1399, 0.5805, 0.5888], ["Cl", "3a", 0.4173, 0.188, 0.079], ["Cl", "3a", 0.4283, 0.2302, 0.5856]], "relaxed_in": "r²SCAN+U+rVV10 (U = 1.4 eV on Ti)", "starting_structure": "a measured one from the Crystallography Open Database"}, "ground_state": {"method": "r²SCAN+U+rVV10", "program": "dft", "energy_above_hull_meV_per_atom": 0, "magnetic_order": "ferrimagnetic"}, "notes_on_the_results": {"notes": ["The anisotropy is not settled, since second variation couldn't be solved, and self-consistent runs alone aren't made for an order of so low a symmetry. The finest k-mesh has 36 points, with a smearing of 0.05 eV.", "The remaining notes are on the crystal's structure and ground state.", "The crystal's relaxation began in space group P3_112 with 24 atoms in the primitive cell, and didn't keep that symmetry.", "Its opposed Ti moments are equal, as in an antiferromagnet, and it counts as ferrimagnetic only because no symmetry relates their sites.", "In rougher runs, whose k-points may differ, another magnetic order lies only 0.8 meV per Ti above the one that is given, and has a gap in r²SCAN+U+rVV10 that is about 0.3 eV narrower."]}, "run_times": {"this_calculation": ["r²SCAN single point with force-theorem magnetic anisotropy, stopped by an error (24 atoms, 32 k-points, spin-polarised): 4.3 min on 16 vCPUs (AMD EPYC).", "r²SCAN single point, 2 runs (24 atoms, spin-polarised): 83 s (32 k-points) and 85 s (36 k-points) on 16 vCPUs (AMD EPYC).", "pymatgen, Ewald sums of magnetic dipoles: 1 s on 4 vCPUs (AMD EPYC).", "Together these used 1.9 vCPU-hours."]}}